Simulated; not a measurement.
{"formula": "La2Au4Ge3Sb", "space_group": "P-4m2", "property": "optical response and colour of a metal", "method": {"name": "r²SCAN", "program": "dft", "known_error": "In our tests on 21 metals, its reflectance near 633 nm missed the measured one by 4 percentage points in the median, but by 19 to 28 in copper, TiN and AuAl₂, and in an earlier test by 38 in VN."}, "notes": ["The spectrum is that of independent particles, without local fields or spin–orbit coupling. The free electrons' damping isn't calculated, but taken as 0.1 eV. The transitions between bands are smeared by 0.1 eV, and their lifetimes, which would smooth peaks and dips, are left out.", "A reflectance is a flat surface's at normal incidence, and the colour is that of its mirror reflection in daylight. They and ε are means over polarisations. The film is free-standing and has that mean ε, and the sunlight is AM1.5G. The sphere is far smaller than the wavelength, and a value for a range is a mean over photon energy.", "r²SCAN puts the filled d bands of Au too high, so any transitions from them begin too low, in a true metal by some tenths of an eV. r²SCAN misplaces the f levels of La, so the transitions from or to them are unreliable.", "The lowest plasmon is taken as the first energy at which ε₁ rises through zero with an ε₂ under 2, or under 5 if that zero is sharp. The strongest peak of energy loss can lie far higher. Over 8 eV ε₁ often grazes zero, so the plasmon can be many eV wide, and another zero could have counted. Its energy hasn't been tested against measurement."], "values": {"unscreened_plasma_energy_of_free_electrons_eV": 3.42, "least_unscreened_plasma_energy_over_polarisations_eV": 2.71, "polarisation_of_plasmon_and_onset": "across c", "lowest_plasmon_eV": 12.52, "interband_onset_eV": null, "reflectance_percent": {"450 nm": 54, "550 nm": 55, "633 nm": 56, "650 nm": 56}, "permittivity_at_633_nm": {"ε1": -0.28, "ε2": 22}, "interband_ε2": {"0.5 eV": 60, "0.75 eV": 42, "1 eV": 28, "1.25 eV": 31, "1.5 eV": 25, "2 eV": 22, "3 eV": 14, "5 eV": 7.6}, "plasmonic_quality_−ε1/ε2_at_633_nm": 0.01, "colour_CIELAB": {"L*": 79, "a*": -1, "b*": 1, "C*": 1}, "sunlight_absorbed_by_an_opaque_piece_percent": 42, "daylight_through_a_10_nm_film_percent": 21, "width_of_hyperbolic_range_eV": 0.0, "absorption_of_a_small_sphere_in_water_um2_per_um3": {"400 to 700 nm": 15, "700 to 1350 nm": 4.9}, "mean_interband_ε2_from_800_to_2500_nm": 35}, "structure": {"cell": {"a": 4.494, "c": 10.965}, "sites": [["La", "2g", 0, 0.5, 0.2305], ["Au", "1a", 0, 0, 0], ["Au", "1b", 0.5, 0.5, 0], ["Au", "2g", 0, 0.5, 0.6476], ["Ge", "1c", 0.5, 0.5, 0.5], ["Ge", "2g", 0, 0.5, 0.8741], ["Sb", "1d", 0, 0, 0.5]], "relaxed_in": "r²SCAN", "starting_structure": "a calculated one from the Alexandria database"}, "ground_state": {"method": "r²SCAN", "program": "dft", "energy_above_hull_meV_per_atom": 54, "magnetic_order": "none"}, "notes_on_the_results": {"notes": ["The free electrons' plasma energy is 3.42 eV (3.7 across c and 2.7 along c). The plasmon is given for light polarised across c, where the crystal conducts best. With the transitions between bands, the lowest plasmon lies at 12.52 eV, where that polarisation's ε₁ rises through zero and ε₂, with the free electrons' part, is 1.0.", "For light polarised across c, the ε₂ of the transitions between bands is already over 1 at 0.3 eV, the lowest energy that is looked at, so no onset is given. A clear window, in which it stays under 1 just above the plasmon, is looked for only where the plasmon lies under 5 eV.", "At 633 nm, by axis, ε is −1.0 + 23i across c and 1.2 + 22i along c. Depending on the polarisation, it reflects 57% across c and 54% along c, a contrast of 3 points.", "The absorption of a small sphere of it in water has no strong, clear peak between 0.5 and 5 eV, but rises to 66 μm² per μm³ by 5 eV. The sphere's plasmon needs ε₁ near −3.5 and a small ε₂.", "From 0.81 eV to 2.71 eV, ε₁ is negative for one polarisation and positive for another, and that is the widest of several such stretches. But to count as hyperbolic it has to be larger in size than ε₂ in both, and no such range is 0.05 eV wide. Within that stretch it comes nearest at 0.91 eV, where ε is −14 + 39i across c and 6.8 + 18i along c."]}, "run_times": {"this_property": ["r²SCAN single point with independent-particle optics (10 atoms, 256 k-points, 128-point k-mesh for the optics, 165 bands, k·p interpolation between the k-points): 2.5 min on 4 vCPUs (AMD EPYC)."]}}